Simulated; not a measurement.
{"formula": "Na2Mg5(PO4)4", "space_group": "P-1", "property": "elastic stiffness", "method": {"name": "r²SCAN, from the stresses under strains of about 1% with the atoms relaxed, at 0 K", "program": "dft", "known_error": "In our tests of r²SCAN on semiconductors and insulators without moments, the bulk modulus was typically 6% from the measured one (167 crystals), and the shear modulus 4%, mostly too high (57)."}, "notes": ["The constants are the independent ones, in Voigt's notation, with x along a and y in the plane of a and b.", "The first three moduli are a polycrystal's, as Hill's means of Reuss's and Voigt's bounds, and they give the sound speeds and the Debye temperature. The hydrostatic bulk modulus is a single crystal's, in the limit of zero pressure. The minimum conductivity is Cahill's estimate of what vibrations alone would carry in the same solid fully disordered, at high temperature, and isn't the crystal's.", "An elastically stable crystal can still have unstable vibrations.", "The remaining notes are on the crystal's structure and ground state.", "The gap in r²SCAN is typically 20 to 30% too narrow, by our tests."], "values": {"bulk_modulus_GPa": 87.1, "shear_modulus_GPa": 56.0, "young_modulus_GPa": 138, "poisson_ratio": 0.24, "elastically_stable": true, "elastic_constants_GPa": {"C11": 171, "C12": 49.4, "C13": 45.2, "C22": 187, "C23": 53.0, "C33": 160, "C44": 57.4, "C55": 64.9, "C66": 46.8, "C14": 14.6, "C15": -17.5, "C16": -3.0, "C24": 2.4, "C25": 2.1, "C26": 1.6, "C34": 19.2, "C35": -13.1, "C36": 7.6, "C45": 7.9, "C46": -2.8, "C56": 10.5}, "density_g_per_cm3": 3.01, "hydrostatic_bulk_modulus_GPa": 83.9, "bulk_modulus_bounds_GPa": [83.9, 90.3], "shear_modulus_bounds_GPa": [53.5, 58.5], "universal_anisotropy_index": 0.54, "bulk_over_shear_modulus": 1.56, "young_moduli_along_x_y_z_GPa": [145, 159, 129], "linear_compressibilities_along_x_y_z_per_TPa": [4.28, 2.9, 4.74], "longitudinal_sound_speed_km_per_s": 7.33, "transverse_sound_speed_km_per_s": 4.31, "mean_sound_speed_km_per_s": 4.78, "debye_temperature_K": 636, "minimum_lattice_thermal_conductivity_W_per_m_K": 1.8}, "structure": {"cell": {"a": 5.16, "b": 7.915, "c": 8.103, "alpha": 110.57, "beta": 90.43, "gamma": 101.9}, "sites": [["Na", "2i", 0.4355, 0.9646, 0.704], ["Mg", "1a", 0, 0, 0], ["Mg", "2i", 0.0931, 0.2547, 0.7802], ["Mg", "2i", 0.3631, 0.5924, 0.3277], ["P", "2i", 0.1321, 0.2116, 0.4302], ["P", "2i", 0.3817, 0.6982, 0.9708], ["O", "2i", 0.0679, 0.0289, 0.2667], ["O", "2i", 0.1138, 0.754, 0.4684], ["O", "2i", 0.2426, 0.6736, 0.134], ["O", "2i", 0.2587, 0.8303, 0.9145], ["O", "2i", 0.2661, 0.3693, 0.3768], ["O", "2i", 0.3181, 0.2171, 0.9683], ["O", "2i", 0.328, 0.1844, 0.5627], ["O", "2i", 0.3429, 0.5068, 0.8242]], "relaxed_in": "r²SCAN", "starting_structure": "a measured one from the Crystallography Open Database"}, "ground_state": {"method": "r²SCAN", "program": "dft", "energy_above_hull_meV_per_atom": 0, "magnetic_order": "none"}, "run_times": {"this_property": ["r²SCAN relaxation in a fixed cell for the elastic constants, 13 runs (27 atoms, 72 k-points): from 11 s (2 steps) to 31 s (5 steps) on 16 vCPUs (AMD EPYC), summing to 5.2 min."]}}